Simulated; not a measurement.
{"formula": "C12H10I3N2Sb", "space_group": "P-1", "property": "relaxed structure and formation energy", "method": {"name": "r²SCAN+rVV10", "program": "dft", "known_error": "On molecular and organic crystals with hydrogen in our tests, none with a Hubbard U, it put 14 formation energies 0.1 eV per atom below their measured enthalpies, and made volumes 5% too small, on average. Its competing phases and elements may have used any of our builds. Put on one zero, their energies agreed within 0.13 meV per atom in nine of ten, but about one magnetic run in fifty ended in another state."}, "notes": ["The values with spin–orbit coupling rest on a further run, with no atom moved. All the others leave it out.", "The hull is built from a list of measured and predicted phases of these elements, in the same method. Most of those were relaxed by a learned potential and then loosely by DFT, which in a few left the potential's cell as it was.", "The formation energy leaves out zero-point energy, which matters with so much hydrogen.", "An organic compound can lie far above the hull and still keep, since its bonds change only over high barriers.", "The groups are judged by their atoms' distances, and leave out bonds to metals.", "A label such as N1 counts that element's sites, in the structure's order.", "Our list of phases has no other structure of this formula, so none was compared.", "The gap in r²SCAN+rVV10 is typically 20 to 30% too narrow, by our tests.", "With spin–orbit coupling a gap in r²SCAN+rVV10 is usually too narrow, so it needn't be nearer the real one than the gap without."], "caution": "Some of these results are doubtful; see the notes after them.", "structure": {"cell": {"a": 8.898, "b": 9.587, "c": 10.65, "alpha": 67.35, "beta": 85.68, "gamma": 78.68}, "sites": [["N", "2i", 0.1113, 0.0924, 0.2318], ["N", "2i", 0.2176, 0.2657, 0.778], ["H", "2i", 0.0737, 0.7618, 0.7296], ["H", "2i", 0.0804, 0.4257, 0.2733], ["H", "2i", 0.0655, 0.3234, 0.914], ["H", "2i", 0.2092, 0.5112, 0.9351], ["H", "2i", 0.3094, 0.9591, 0.1961], ["H", "2i", 0.3197, 0.4918, 0.2762], ["H", "2i", 0.3818, 0.2227, 0.6434], ["H", "2i", 0.413, 0.659, 0.8565], ["H", "2i", 0.4782, 0.1379, 0.1881], ["H", "2i", 0.4599, 0.5995, 0.3449], ["C", "2i", 0.0485, 0.2216, 0.2508], ["C", "2i", 0.1349, 0.3263, 0.2511], ["C", "2i", 0.1713, 0.3448, 0.8581], ["C", "2i", 0.2518, 0.449, 0.8697], ["C", "2i", 0.2631, 0.0656, 0.2098], ["C", "2i", 0.293, 0.3007, 0.228], ["C", "2i", 0.3484, 0.2876, 0.7081], ["C", "2i", 0.3565, 0.1666, 0.2051], ["C", "2i", 0.3814, 0.4095, 0.2346], ["C", "2i", 0.3886, 0.4728, 0.7974], ["C", "2i", 0.4364, 0.3878, 0.7154], ["C", "2i", 0.4731, 0.5829, 0.8079], ["Sb", "2i", 0.0421, 0.0901, 0.7685], ["I", "2i", 0.1428, 0.6692, 0.4487], ["I", "2i", 0.2176, 0.8168, 0.0159], ["I", "2i", 0.2532, -0.0014, 0.591]], "relaxed_in": "r²SCAN+rVV10", "before_relaxation": {"source": "a measured one from the Crystallography Open Database", "space_group": "P-1", "cell": {"a": 8.883, "b": 9.571, "c": 10.647, "alpha": 67.95, "beta": 85.8, "gamma": 78.96}, "sites": [["N", "2i", 0.1085, 0.0906, 0.2332], ["N", "2i", 0.2178, 0.2659, 0.773], ["H", "2i", 0.0606, 0.7596, 0.7342], ["H", "2i", 0.0854, 0.4145, 0.2675], ["H", "2i", 0.0867, 0.3227, 0.9103], ["H", "2i", 0.2179, 0.4997, 0.9264], ["H", "2i", 0.3058, 0.9723, 0.2002], ["H", "2i", 0.331, 0.4816, 0.2754], ["H", "2i", 0.3785, 0.2397, 0.641], ["H", "2i", 0.4243, 0.6569, 0.8425], ["H", "2i", 0.4615, 0.1423, 0.1904], ["H", "2i", 0.479, 0.5913, 0.347], ["C", "2i", 0.047, 0.2199, 0.2521], ["C", "2i", 0.1335, 0.3244, 0.2526], ["C", "2i", 0.1759, 0.342, 0.8563], ["C", "2i", 0.2546, 0.4462, 0.8678], ["C", "2i", 0.261, 0.0647, 0.2126], ["C", "2i", 0.2935, 0.2987, 0.2312], ["C", "2i", 0.3459, 0.2931, 0.7003], ["C", "2i", 0.3551, 0.1644, 0.2085], ["C", "2i", 0.3803, 0.4085, 0.2383], ["C", "2i", 0.3886, 0.4738, 0.7935], ["C", "2i", 0.4313, 0.3932, 0.7072], ["C", "2i", 0.4742, 0.5854, 0.804], ["Sb", "2i", 0.0436, 0.0888, 0.7691], ["I", "2i", 0.1384, 0.6747, 0.4436], ["I", "2i", 0.2193, 0.8158, 0.0129], ["I", "2i", 0.2491, 0.0003, 0.5911]]}}, "values": {"formation_energy_eV_per_atom": -0.036, "energy_above_hull_meV_per_atom": 219, "cohesive_energy_eV_per_atom": 4.77, "band_gap_eV": 1.7, "gap_is_direct": false, "least_direct_gap_eV": 1.76, "density_g_per_cm3": 2.77, "volume_Å3_per_atom": 14.68, "magnetic_order": "none", "formation_energy_with_spin_orbit_eV_per_atom": -0.033, "band_gap_with_spin_orbit_eV": 1.6, "least_direct_gap_with_spin_orbit_eV": 1.65, "covalent_groups_of_non_metals_per_formula_unit": {"C12H10N2": 1}, "dimensions_of_bonding": 1, "is_polar": false, "nearest_neighbours_Å": {"H–C": 1.08, "N–C": 1.34, "C–C": 1.35, "N–Sb": 2.42, "Sb–I": 2.82, "H–I": 2.95}, "neighbours": {"N1 and N2": "2 C at 1.34 Å (118 to 119° apart) and 1 Sb at 2.42 to 2.54 Å", "H1, H2, H3, H4, H5, H6, H7, H8, H9 and H10": "1 C at 1.08 to 1.09 Å", "C1, C3, C5 and C7": "1 H at 1.08 to 1.09 Å, 1 N at 1.34 Å and 1 C at 1.38 Å (N–C–C 122 to 123°)", "C2, C4, C8, C9, C11 and C12": "1 H at 1.08 to 1.09 Å and 2 C at 1.35 to 1.45 Å (C–C–C 119 to 126°)", "C6 and C10": "3 C at 1.40 to 1.45 Å", "Sb": "2 N at 2.42 and 2.54 Å (176° apart) and 4 I at 2.82 to 3.37 Å [SbN₂I₄ octahedron, uneven bonds, angles 86 to 94°]", "I1 and I3": "1 Sb at 2.82 to 2.89 Å", "I2": "3 H (1 at 2.95, 1 at 2.98 and 1 at 3.00 Å) (bonded to other atoms) and 2 Sb at 3.15 and 3.37 Å (Sb–I–Sb 90°)"}, "shortest_distances_of_other_pairs_Å": {"C–Sb": 3.3}, "lowest_mixture_of_other_formulas": [{"formula": "NH4I", "space_group": "P4/nmm", "share_of_atoms": 0.429, "formation_energy_eV_per_atom": -0.499, "structure_is_from": "the Materials Project"}, {"formula": "C", "share_of_atoms": 0.411}, {"formula": "CH4", "space_group": "I-43m", "share_of_atoms": 0.089, "formation_energy_eV_per_atom": -0.258, "structure_is_from": "the Materials Project"}, {"formula": "SbI3", "space_group": "R-3", "share_of_atoms": 0.048, "formation_energy_eV_per_atom": -0.367, "structure_is_from": "the Materials Project"}, {"formula": "Sb", "share_of_atoms": 0.024}], "energy_above_that_mixture_meV_per_atom": 219}, "measured": ["Measured at 100 K: a = 8.883 Å, b = 9.571 Å, c = 10.647 Å, α = 67.95°, β = 85.80° and γ = 78.96° (Sorg et al., Dalton transactions, 2020; COD 7703795). The relaxed volume is 0.2% smaller. In the measured cell, the relaxed fractional coordinates put every atom but H within 0.10 Å of its measured place, and every H within 0.19 Å. A measured place of H is often rough, above all where it was found with X-rays, which hardly see H and put it too near the atom that it is bonded to."], "notes_on_the_results": {"notes": ["DFT reaches this structure both by itself and after a learned potential has taken the relaxation's first steps. No distortion of lower symmetry was looked for, except any that an order of spins or orbitals brings, so the crystal may be unstable against one.", "Through its 2 N and 4 I, Sb shares an edge with 1 Sb. That count leaves out C.", "The strongest bonds, judged by their lengths, form chains, and the shortest contact between those is H–H at 2.63 Å. Between atoms other than H it is C–C at 3.58 Å.", "The formation energy is relative to N₂ molecules, H₂ molecules, graphite, rhombohedral Sb and solid I₂.", "No moments survive from a start with parallel spins.", "The band gap is indirect, from a point near k = (−0.33, 0.42, 0.33) to a point near k = (0.18, 0.08, −0.15). The least direct gap lies at the zone-boundary point k = (0, 0.5, 0.5). Here k is in the reciprocal axes of the conventional cell.", "Its band edges weren't searched for again with spin–orbit coupling, so its gap with that may be too wide."]}, "run_times": {"relaxation_and_ground_state": ["The learned potential PET-MAD, first guess at the structure, which DFT may not use (56 atoms): 62 s on 4 vCPUs (AMD EPYC).", "r²SCAN+rVV10 single point, 3 runs (56 atoms): from 8 s (8 k-points) to 16 s (12 k-points, spin-polarised) on 16 vCPUs (AMD EPYC), summing to 39 s.", "r²SCAN+rVV10 relaxation, 4 runs (56 atoms): from 15 s (12 k-points, 2 steps) to 47 s (12 k-points, 15 steps) on 16 vCPUs (AMD EPYC), summing to 2.0 min.", "r²SCAN+rVV10 single point with band energies, 3 runs (56 atoms, 12 k-points): from 16 s (bands at 15 k-points) to 40 s (bands at 75 k-points) on 16 vCPUs (AMD EPYC), summing to 88 s.", "r²SCAN+rVV10+SOC single point with band energies (56 atoms, 8 k-points, bands at 14 k-points): 35 s on 16 vCPUs (AMD EPYC).", "Together these used 80 vCPU-minutes."]}}